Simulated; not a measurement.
{"formula": "Mg4HfPt5", "space_group": "P4/mmm", "property": "electric field gradients and quadrupole couplings", "method": {"name": "r²SCAN", "program": "dft", "known_error": "These runs use's own PAW data, which differ from the ground state's."}, "notes": ["The gradients are for atoms at rest. Vzz is the tensor's principal value of largest size. A coupling is the size of eQVzz/h, for the isotope's tabulated quadrupole moment Q (Stone, IAEA, INDC(NDS)-0833, 2021). A site's number counts its element's sites in the structure's order.", "Spin–orbit coupling is left out, which can move the gradients at and beside Hf and Pt. In our tests it moved some heavy elements' by next to nothing, and Bi's in Bi₂Se₃ by over half."], "caution": "Some of these results are doubtful; see the notes after them.", "structure": {"cell": {"a": 3.161, "c": 16.139}, "sites": [["Mg", "2g", 0, 0, 0.2107], ["Mg", "2g", 0, 0, 0.4036], ["Hf", "1a", 0, 0, 0], ["Pt", "1d", 0.5, 0.5, 0.5], ["Pt", "2h", 0.5, 0.5, 0.106], ["Pt", "2h", 0.5, 0.5, 0.3072]], "relaxed_in": "r²SCAN", "starting_structure": "a calculated one from the Alexandria database"}, "values": {"sites": {"Mg1": {"Vzz_1e21_V_per_m2": 0.1, "asymmetry": 0.0, "isotope": "25Mg", "quadrupole_coupling_size_MHz": 0.468, "highest_NQR_line_MHz": 0.141}, "Mg2": {"Vzz_1e21_V_per_m2": 0.08, "asymmetry": 0.0, "isotope": "25Mg", "quadrupole_coupling_size_MHz": 0.399, "highest_NQR_line_MHz": 0.12}, "Hf": {"Vzz_1e21_V_per_m2": -3.59, "asymmetry": 0.0, "isotope": "177Hf", "quadrupole_coupling_size_MHz": 293, "highest_NQR_line_MHz": 62.7}, "Pt1": {"Vzz_1e21_V_per_m2": -3.65, "asymmetry": 0.0, "Vzz_axis": "along c"}, "Pt2": {"Vzz_1e21_V_per_m2": -3.5, "asymmetry": 0.0, "Vzz_axis": "along c"}, "Pt3": {"Vzz_1e21_V_per_m2": -2.89, "asymmetry": 0.0, "Vzz_axis": "along c"}}}, "ground_state": {"method": "r²SCAN", "program": "dft", "energy_above_hull_meV_per_atom": null, "magnetic_order": "none"}, "notes_on_the_results": {"notes": ["At Pt2, a coarser mesh of k-points changes the gradient by 15%.", "By Löwdin's projections in the DFT code, Pt1's d orbitals hold 9.43 electrons, and dxy + dx²−y² − (dxz + dyz)/2 − dz² is 0.00, with z along the axis of Vzz; Pt2's d orbitals hold 9.12 electrons, and dxy + dx²−y² − (dxz + dyz)/2 − dz² is −0.02, with z along the axis of Vzz; Pt3's d orbitals hold 9.44 electrons, and dxy + dx²−y² − (dxz + dyz)/2 − dz² is −0.01, with z along the axis of Vzz. These counts move charge from anions to cations, so they compare only between sites with like neighbours, and to about 0.03 electron. A positive imbalance makes Vzz more positive, but uneven p orbitals, which aren't counted, often outweigh it.", "The gradient at Pt1, Pt2 and Pt3 is what is left of large parts that cancel.", "At Mg1, Mg2 and Hf, a coarser mesh of k-points may change the gradient by up to a quarter, or by 0.04 × 10²¹ V/m² where it is small.", "We haven't compared a gradient at Pt1, Pt2 and Pt3 with measurement, so the known error doesn't cover it.", "The remaining notes are on the crystal's structure and ground state.", "Started from a learned potential's guess instead, DFT relaxes the crystal into another form, with space group P4/mmm and 16.23 Å³ per atom, which is 12 meV per atom lower, and which the energy above the hull doesn't count.", "We don't give the energy above the hull, which is in doubt."]}, "run_times": {"this_property": ["r²SCAN single point with electric field gradients (10 atoms, 2,592 k-points): 2.0 min on 4 vCPUs (Intel Xeon).", "r²SCAN single point with electric field gradients on a coarser k-mesh as a check (10 atoms, 1,176 k-points): 98 s on 4 vCPUs (Intel Xeon).", "r²SCAN single point (10 atoms, 512 k-points): 25 s on 4 vCPUs (AMD EPYC).", "Together these used 16 vCPU-minutes."]}}